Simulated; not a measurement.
{"formula": "Mn2FeGeC", "space_group": "C2/m", "property": "relaxed structure and formation energy", "method": {"name": "r²SCAN", "program": "dft", "known_error": "On magnetic metals in our tests, it missed measured formation enthalpies by 0.08 eV per atom and volumes by 2% on average. Its competing phases and elements may have used any of our builds. Put on one zero, their energies agreed within 0.13 meV per atom in nine of ten, but about one magnetic run in fifty ended in another state."}, "notes": ["A learned potential took the relaxation's first steps, and DFT finished it. No distortion of lower symmetry was looked for, except any that an order of spins or orbitals brings, so the crystal may be unstable against one.", "The hull is built from a list of measured and predicted phases of these elements, in the same method. Most of those were relaxed by a learned potential and then loosely by DFT, which in a few left the potential's cell as it was.", "In our tests the cohesive energies of 22 transition metals missed by 0.4 eV per atom on average, and a compound carries its elements' errors in proportion.", "The states at the Fermi level are averaged over about 0.1 eV.", "Our list of phases has no other structure of this formula, so none was compared.", "r²SCAN puts the magnetic metals Cr, Fe and Co too low in energy beside many of their compounds, so one that has been made can seem unstable, most of all where that element is among its competing phases. In our tests, the formation energies of CoSb, Co₂P, Zr₂Co, HfCo₂, FeGe, FeSi and Cr₃Si lay about 0.1 to 0.2 eV per atom above measured ones, but those of Pt's alloys with Cr or Fe (CrPt₃, FePt, FePt₃ and Fe₃Pt) lay about as far below.", "r²SCAN can give a metal moments that are too large, or that the real one lacks, and can choose the wrong order."], "values": {"formation_energy_eV_per_atom": -0.051, "energy_above_hull_meV_per_atom": 69, "cohesive_energy_eV_per_atom": 4.57, "band_gap_eV": 0.0, "states_at_fermi_level_per_eV_per_atom": 0.38, "unenhanced_sommerfeld_coefficient_mJ_per_K2_per_mol_of_atoms": 0.89, "density_g_per_cm3": 6.78, "volume_Å3_per_atom": 12.26, "magnetic_order": "antiferromagnetic", "kind_of_order_is_decided_in_this_method": true, "net_moment_μB_per_formula_unit": 0.0, "dimensions_of_bonding": 3, "is_polar": false, "nearest_neighbours_Å": {"Fe–C": 1.93, "Mn–C": 2.0, "Mn–Ge": 2.7}, "neighbours": {"Mn": "2 C at 2.00 Å (180° apart), 4 Ge (2 at 2.70 and 2 at 2.85 Å), 4 Fe (2 at 2.70 and 2 at 2.85 Å) and 4 Mn (2 at 2.81 and 2 at 2.84 Å)", "Fe": "2 C at 1.93 Å (180° apart), 8 Mn (4 at 2.70 and 4 at 2.85 Å) and 4 Ge (2 at 2.81 and 2 at 2.84 Å)", "Ge": "8 Mn (4 at 2.70 and 4 at 2.85 Å) and 4 Fe (2 at 2.81 and 2 at 2.84 Å) [cuboctahedron]", "C": "2 Fe at 1.93 Å and 4 Mn at 2.00 Å [CFe₂Mn₄ octahedron, angles 87 to 93°]"}, "shortest_distances_of_other_pairs_Å": {"Fe–Fe": 3.85, "Ge–Ge": 3.85}, "lowest_mixture_of_other_formulas": [{"formula": "Mn3GeC", "space_group": "Cmcm", "share_of_atoms": 0.533, "formation_energy_eV_per_atom": -0.142, "structure_is_by_analogy": true}, {"formula": "MnFeGe", "space_group": "Pnma", "share_of_atoms": 0.24, "formation_energy_eV_per_atom": -0.157, "structure_is_by_analogy": true}, {"formula": "Fe9Ge", "space_group": "C2/m", "share_of_atoms": 0.133, "formation_energy_eV_per_atom": -0.05, "structure_is_by_analogy": true}, {"formula": "C", "share_of_atoms": 0.093}], "energy_above_that_mixture_meV_per_atom": 69}, "structure": {"cell": {"a": 5.681, "b": 5.62, "c": 3.851, "beta": 94.42}, "sites": [["Mn", "4e", 0.25, 0.25, 0], ["Fe", "2c", 0, 0, 0.5], ["Ge", "2d", 0, 0.5, 0.5], ["C", "2a", 0, 0, 0]], "relaxed_in": "r²SCAN", "before_relaxation": {"source": "a calculated one from the Alexandria database", "space_group": "P4/mmm", "cell": {"a": 3.782, "c": 3.823}, "sites": [["Mn", "2e", 0, 0.5, 0.5], ["Fe", "1a", 0, 0, 0], ["Ge", "1c", 0.5, 0.5, 0], ["C", "1b", 0, 0, 0.5]]}}, "notes_on_the_results": {"notes": ["The crystal's relaxation began in space group P4/mmm with 5 atoms in the primitive cell, and didn't keep that symmetry.", "The formation energy is relative to antiferromagnetic δ-Mn (lower in r²SCAN than its usual form), ferromagnetic bcc Fe, diamond Ge and graphite.", "The Mn₃GeC in the mixture lies 27 meV per atom below a measured form, which is in space group I4/mcm (COD 1534293)."]}, "run_times": {"relaxation_and_ground_state": ["The learned potential PET-OMat, first guess at the structure, which DFT may not use (5 atoms): 10 s on 4 vCPUs (Intel Xeon).", "r²SCAN single point, 19 runs (spin-polarised): from 4 s (5 atoms, 180 k-points) to 18 s (10 atoms, 252 k-points, light settings) on 4 vCPUs (AMD EPYC), summing to 3.3 min.", "r²SCAN single point, 3 runs (10 atoms, spin-polarised): from 7 s (288 k-points, light settings) to 16 s (9×9×9 k-mesh) on 16 vCPUs (AMD EPYC), summing to 31 s.", "r²SCAN relaxation, 3 runs (5 atoms, spin-polarised): from 13 s (588 k-points, 4 steps) to 27 s (686 k-points, 9 steps) on 4 vCPUs (AMD EPYC), summing to 57 s.", "r²SCAN relaxation (10 atoms, 7×7×7 k-mesh, spin-polarised, 6 steps): 21 s on 16 vCPUs (AMD EPYC).", "r²SCAN single point with band energies (10 atoms, 9×9×9 k-mesh, bands at 476 k-points, spin-polarised): 34 s on 16 vCPUs (AMD EPYC).", "Together these used 41 vCPU-minutes."]}}